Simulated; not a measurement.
{"formula": "BiCuO2", "space_group": "P2_1/m", "property": "point defect", "of": {"defect": "Ni on Cu's site"}, "method": {"name": "HSE06 supercell at one k-point, with the atoms held where r²SCAN+rVV10 left them after a search in PBEsol, and corrected for its size", "program": "VASP 6.6.1, with our DFT code for the band gap and the permittivities, and pydefect 0.10.1 for the correction", "known_error": "Twelve levels of V to Ni in five semiconductors, none an oxide or halide, lay 0.2 eV too near the valence band on average and up to 0.75."}, "notes": ["Charges from +3 to −1 were calculated, in a supercell of 64 atoms whose images lie 9.7 Å apart. There, at one mean-value k-point, away from Γ, VASP relaxed 22 defect structures with PBEsol, and then, with r²SCAN+rVV10, the best at each charge that the defect held. A relaxation stops, often at its first step in the second functional, once it is predicted to gain under 4 meV more in the first or 8 meV in the second, and that gain is counted. One that runs out of steps may have up to 50 meV left. The size correction (after Kumagai and Oba) uses a static permittivity of 7 to 37 by axis.", "Where Ni has a partly filled d or f shell, its levels are less sure, since its structures and spins come from semilocal functionals, and a hybrid too can misplace such a shell.", "Only the nearest neighbours are listed, so longer bonds may be left out.", "The remaining notes are on the crystal's structure and ground state.", "r²SCAN binds monovalent Cu in oxides too weakly against divalent Cu and the metal, by about 0.1 eV for each Cu atom in our test against measurement. So it makes Cu₂O unstable against CuO and Cu, though the real one is stable.", "r²SCAN+rVV10 puts Cu's and Ag's filled d levels too high, so such a compound's gap is typically 0.8 to 1.5 eV too narrow, and can close."], "caution": "The crystal's structure or ground state is in some doubt; see the notes after the results.", "values": {"host_band_gap_eV": 1.83, "stable_charges": [1, 0], "transition_levels": [{"charges": "+1/0", "above_valence_band_eV": 0.78, "below_conduction_band_eV": 1.05}]}, "structure": {"cell": {"a": 6.019, "b": 3.559, "c": 6.624, "beta": 117.71}, "sites": [["Bi", "2e", 0.0864, 0.25, 0.2723], ["Cu", "2e", 0.4667, 0.25, 0.8393], ["O", "2e", 0.1248, 0.25, 0.6964], ["O", "2e", 0.7994, 0.25, 0.9205]], "relaxed_in": "r²SCAN+rVV10", "starting_structure": "a calculated one from the Materials Project"}, "ground_state": {"method": "r²SCAN+rVV10", "program": "our DFT code", "energy_above_hull_meV_per_atom": 63, "magnetic_order": "none"}, "notes_on_the_results": {"notes": ["VASP then ran HSE06 on three of the defect's structures and on the perfect cell, with the atoms held. Those are the states that were stable in r²SCAN or might become so, with any other spin that lay lowest in PBEsol but that neither of the two could hold, and the hybrid hasn't tested any other charge. The valence-band top is the perfect cell's highest level, moved by r²SCAN's step from its k-point to the true top, and the gap of 1.8 eV is HSE06's by our DFT code. These values leave out spin–orbit coupling, which narrows the ground state's gap by 0.07 eV.", "As the Fermi level rises through the gap, the defect's charge goes from +1 to 0. (+1/0) lies 0.78 eV above the valence-band top and 1.05 eV below the conduction-band bottom. No negative state was found to be stable in the gap (though the crossing (0/−1) lies only 0.45 eV inside the conduction band).", "Counting from the valence-band top, the study from r²SCAN+rVV10's energies, in the same gap, has (+1/0) at 0.92 eV; (0/−1) at 1.74 eV.", "At a charge of +1, with two unpaired electrons and 74% of the atoms' spin on one Ni, it has 2 O at 1.79 Å, where Cu had 2 O at 1.82 Å. At a charge of 0, with one unpaired electron and 90% of the atoms' spin on one Ni, it has 2 O at 1.79 Å, where Cu had 2 O at 1.82 Å.", "The remaining notes are on the crystal's structure and ground state.", "Learned potentials relaxed some other structures of this formula and put them higher, and DFT didn't calculate them, so one may still be lower."]}, "run_times": {"this_property": ["Our DFT code, r²SCAN single point, 2 runs (8 atoms): 7 s (80 k-points) and 12 s (288 k-points) on 4 vCPUs (AMD EPYC).", "Our DFT code, r²SCAN single point with band energies, 3 runs (8 atoms, 80 k-points): from 9 s (bands at 42 k-points) to 17 s (bands at 153 k-points) on 4 vCPUs (AMD EPYC), summing to 35 s.", "Our DFT code, HSE06 single point with band energies (8 atoms, 128 k-points, bands at 2 k-points): 60 s on 16 vCPUs (AMD EPYC).", "Our DFT code, r²SCAN single point with band energies (8 atoms, 150 k-points, bands at 4 k-points): 9 s on 4 vCPUs (AMD EPYC).", "Our DFT code, r²SCAN DFPT Γ-point phonons, permittivity and Born charges with their ground state (8 atoms, 180 k-points, further k-points of its own for the field's response): 44 s on 16 vCPUs (AMD EPYC).", "pydefect, finite-size charge corrections, 25 runs: 2 to 3 s each on 4 vCPUs, summing to 61 s.", "Its runs, timed or not, include those on the perfect crystal, and the semilocal search for the defect's structures."]}}